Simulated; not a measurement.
{"formula": "SrAg2Zn9", "space_group": "R-3m", "property": "relaxed structure and formation energy", "method": {"name": "r²SCAN", "program": "dft", "known_error": "On alloys and other crystals with few anions or none in our tests, it missed measured formation enthalpies by 0.05 eV per atom and volumes by 1.5% on average. Its competing phases and elements may have used any of our builds. Put on one zero, their energies agreed within 0.13 meV per atom in nine of ten, but about one magnetic run in fifty ended in another state."}, "notes": ["A learned potential took the relaxation's first steps, and DFT finished it. No distortion of lower symmetry was looked for, except any that an order of spins or orbitals brings, so the crystal may be unstable against one.", "The hull is built from a list of measured and predicted phases of these elements, in the same method. Most of those were relaxed by a learned potential and then loosely by DFT, which in a few left the potential's cell as it was.", "In our tests the cohesive energies of 22 transition metals missed by 0.4 eV per atom on average, and a compound carries its elements' errors in proportion.", "The states at the Fermi level are averaged over about 0.1 eV.", "A label such as Zn1 counts that element's sites, in the structure's order.", "The formation energy is relative to fcc Sr (ferromagnetic in r²SCAN, unlike the real metal; the moments lower that metal by about 8 meV per Sr atom), fcc Ag and hcp Zn.", "Our list of phases has no other structure of this formula, so none was compared."], "values": {"formation_energy_eV_per_atom": -0.128, "energy_above_hull_meV_per_atom": 76, "cohesive_energy_eV_per_atom": 1.86, "band_gap_eV": 0.0, "states_at_fermi_level_per_eV_per_atom": 0.21, "unenhanced_sommerfeld_coefficient_mJ_per_K2_per_mol_of_atoms": 0.5, "density_g_per_cm3": 7.54, "volume_Å3_per_atom": 16.37, "magnetic_order": "none", "dimensions_of_bonding": 3, "is_polar": false, "nearest_neighbours_Å": {"Zn–Zn": 2.49, "Ag–Zn": 2.93, "Sr–Zn": 3.02}, "neighbours": {"Sr": "18 Zn (6 at 3.02 and 12 at 3.41 Å) and 2 Ag at 3.49 Å", "Ag": "12 Zn (6 at 2.93, 3 at 3.01 and 3 at 3.09 Å), 3 Ag at 3.29 Å and 1 Sr at 3.49 Å", "Zn1": "6 Zn at 2.49 Å and 6 Ag at 3.09 Å [icosahedron]", "Zn2": "9 Zn (3 at 2.64, 3 at 2.67 and 3 at 3.02 Å) and 3 Sr at 3.02 Å", "Zn3": "7 Zn at 2.49 to 2.67 Å, 3 Ag (2 at 2.93 and 1 at 3.01 Å) and 2 Sr at 3.41 Å [icosahedron]"}, "lowest_mixture_of_other_formulas": [{"formula": "Sr4Zn51", "space_group": "R-3", "share_of_atoms": 0.767, "formation_energy_eV_per_atom": -0.219, "structure_is_from": "the Materials Project"}, {"formula": "SrAg8Zn4", "space_group": "I4/mmm", "share_of_atoms": 0.126, "formation_energy_eV_per_atom": -0.135, "structure_is_from": "OQMD"}, {"formula": "SrAg5", "space_group": "P6/mmm", "share_of_atoms": 0.107, "formation_energy_eV_per_atom": -0.181, "structure_is_from": "the Materials Project"}], "energy_above_that_mixture_meV_per_atom": 76}, "structure": {"cell": {"a": 5.232, "c": 24.867}, "sites": [["Sr", "3a", 0, 0, 0], ["Ag", "6c", 0, 0, 0.1405], ["Zn", "3b", 0, 0, 0.5], ["Zn", "6c", 0, 0, 0.3335], ["Zn", "18h", 0.1635, 0.8365, 0.2456]], "relaxed_in": "r²SCAN", "before_relaxation": {"source": "a calculated one from the Alexandria database", "space_group": "R-3m", "cell": {"a": 5.284, "c": 25.448}, "sites": [["Sr", "3a", 0, 0, 0], ["Ag", "6c", 0, 0, 0.1387], ["Zn", "3b", 0, 0, 0.5], ["Zn", "6c", 0, 0, 0.3332], ["Zn", "18h", 0.1637, 0.8363, 0.2458]]}}, "notes_on_the_results": {"notes": ["No lower state came from starting with parallel spins."]}, "run_times": {"relaxation_and_ground_state": ["The learned potential PET-MAD, first guess at the structure, which DFT may not use (12 atoms): 11 s on 4 vCPUs (AMD EPYC).", "r²SCAN single point, 5 runs (12 atoms): from 6 s (49 k-points, spin-polarised) to 16 s (500 k-points) on 4 vCPUs, summing to 53 s.", "r²SCAN relaxation (12 atoms, 196 k-points, 5 steps): 13 s on 16 vCPUs (Intel Xeon).", "r²SCAN single point with band energies (12 atoms, 256 k-points, bands at 150 k-points): 11 s on 16 vCPUs (Intel Xeon).", "Together these used 11 vCPU-minutes."]}}